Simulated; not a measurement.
{"formula": "Nb3W2Mo4", "space_group": "P-3m1", "property": "plasma frequency and Fermi velocity", "method": {"name": "r²SCAN", "program": "The DFT code and BoltzTraP2 26.3.1", "known_error": "In our tests on 28 metals, its plasma frequencies missed the measured ones by 13% in the median and were mostly too high, most of all in the magnets Fe and FeSn, at 1.7 and 2.6 times the measured."}, "notes": ["BoltzTraP2 interpolated the bands from 3472 irreducible k-points. The sums over the Fermi surface are at 300 K, without spin–orbit coupling. The plasma frequency is Drude's, unscreened. All electrons are taken to have one mean free path λ, which isn't calculated. Correlations that make electrons heavier are left out."], "structure": {"cell": {"a": 4.514, "c": 8.339}, "sites": [["Nb", "1a", 0, 0, 0], ["Nb", "2d", "1/3", "2/3", 0.439], ["W", "2d", "1/3", "2/3", 0.7817], ["Mo", "2c", 0, 0, 0.3331], ["Mo", "2d", "1/3", "2/3", 0.1105]], "relaxed_in": "r²SCAN", "starting_structure": "a calculated one from the Alexandria database"}, "values": {"plasma_frequency_eV": 6.68, "rms_fermi_velocity_1e5_m_per_s": 7.92, "resistivity_times_mean_free_path_1e-16_ohm_m2": 9.16, "lowest_plasma_frequency_eV": 6.27, "highest_plasma_frequency_eV": 6.88, "resistivity_times_mean_free_path_along_best_axis_1e-16_ohm_m2": 8.79, "resistivity_times_mean_free_path_along_worst_axis_1e-16_ohm_m2": 10.0}, "ground_state": {"method": "r²SCAN", "program": "dft", "energy_above_hull_meV_per_atom": 9, "magnetic_order": "none"}, "notes_on_the_results": {"notes": ["The plasma frequency is 6.88 eV in the ab plane and 6.27 along c, with a root mean square of 6.68. On their own k-mesh, these sums have 0.44 states per eV and atom at the Fermi level.", "The resistivity times λ is 8.79 × 10⁻¹⁶ Ω m² in the ab plane and 10.0 along c, with a harmonic mean of 9.16."]}, "run_times": {"this_property": ["r²SCAN single point with band energies (9 atoms, 375 k-points, bands at 69 k-points): 15 s on 4 vCPUs (AMD EPYC).", "r²SCAN single point with band energies, 10 runs (9 atoms, 375 k-points): from 9 s (bands at 320 k-points) to 22 s (bands at 1,157 k-points) on 16 vCPUs (AMD EPYC), summing to 2.7 min.", "BoltzTraP2, band interpolation and Boltzmann transport, 4 runs (9 atoms, 6 bands): from 11 s (192 irreducible k-points) to 17 s (1,255 irreducible k-points) on 4 vCPUs (Intel Xeon), summing to 54 s.", "BoltzTraP2, band interpolation and Boltzmann transport (9 atoms, 6 bands, 3,472 irreducible k-points): 57 s on 32 vCPUs (Intel Xeon).", "Together these used 78 vCPU-minutes."]}}